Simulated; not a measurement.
{"formula": "Ge3N4", "space_group": "P6_3/m", "property": "Seebeck coefficient against doping and temperature", "of": {"carriers": "electrons"}, "method": {"name": "Boltzmann equation at a constant relaxation time, on HSE06's bands with spin–orbit coupling, as our own script fitted them to its levels and r²SCAN's", "program": "The DFT code and BoltzTraP2 26.3.1", "known_error": "In our only tests with gaps over 1 eV in r²SCAN, on three oxides and TiCoSb, whose gaps reach 2.2 eV, it fell short of all 14 measured coefficients, typically by a third."}, "notes": ["BoltzTraP2 interpolated the bands from 87 k-points that symmetry leaves distinct, and misses further points near the edges by about 1 meV.", "Each mass is that of one parabolic band with as many electrons and the same conductivity or Seebeck coefficient.", "The values without an axis are for grains of all orientations side by side.", "While one sign of carrier conducts, the coefficient depends on how the relaxation time changes with energy, and not on its length. The second set of values has scattering in proportion to the density of states, which in doped crystals missed measurements by more, nearly always falling short, and sometimes had the wrong sign.", "The highest power factor is sought among the dopings of 10¹⁷ to 10²¹ per cm³ that give the coefficient the carriers' own sign, and leave the Fermi level within 0.5 eV of the gap.", "Doping only moves the Fermi level in the static crystal's bands, which is crude at 10²¹ per cm³. Phonon drag and polarons are left out, and whether the crystal can be so doped or so heated isn't calculated.", "The remaining notes are on the crystal's structure and ground state.", "The gap in r²SCAN is typically 20 to 30% too narrow, by our tests."], "caution": "Some of these results are doubtful; see the notes after them.", "structure": {"cell": {"a": 8.043, "c": 3.08}, "sites": [["Ge", "6h", 0.1713, 0.4063, 0.25], ["N", "2c", "1/3", "2/3", 0.25], ["N", "6h", 0.3306, 0.3028, 0.25]], "relaxed_in": "r²SCAN", "starting_structure": "a calculated one from the Materials Project"}, "values": {"net_doping_per_cm3": [1e+18, 1e+19, 1e+20, 1e+21], "seebeck_coefficient_microvolt_per_K": {"300 K": [-326, -146, -39, null], "600 K": [-416, -225, -77, null], "900 K": [-470, -276, -110, null]}, "seebeck_coefficient_with_scattering_by_density_of_states_microvolt_per_K": {"300 K": [-277, -108, -21, null], "600 K": [-366, -178, -44, null], "900 K": [-417, -224, -67, null]}, "seebeck_coefficient_by_axis_microvolt_per_K": {"a": {"300 K": [-326, -146, -39, null], "600 K": [-416, -224, -76, null], "900 K": [-469, -275, -108, null]}, "c": {"300 K": [-326, -146, -40, null], "600 K": [-417, -226, -78, null], "900 K": [-472, -277, -112, null]}}, "conductivity_over_relaxation_time_1e18_per_ohm_m_s": {"300 K": [0.1, 1.0, 8.9, null], "600 K": [0.098, 0.97, 8.8, null], "900 K": [0.094, 0.93, 8.6, null]}, "conductivity_over_relaxation_time_by_axis_1e18_per_ohm_m_s": {"a": {"300 K": [0.095, 0.94, 8.3, null], "600 K": [0.092, 0.9, 8.1, null], "900 K": [0.088, 0.87, 7.9, null]}, "c": {"300 K": [0.11, 1.1, 10, null], "600 K": [0.11, 1.1, 10, null], "900 K": [0.11, 1.1, 9.8, null]}}, "fermi_level_above_the_conduction_band_bottom_eV": {"300 K": [-0.03, 0.05, 0.27, null], "600 K": [-0.12, 0.02, 0.26, null], "900 K": [-0.23, -0.04, 0.24, null]}, "conductivity_mass_in_electron_masses": {"300 K": [0.28, 0.28, 0.32, null], "600 K": [0.29, 0.29, 0.32, null], "900 K": [0.3, 0.3, 0.33, null]}, "seebeck_mass_in_electron_masses": {"300 K": [0.27, 0.27, 0.28, null], "600 K": [0.27, 0.28, 0.29, null], "900 K": [0.28, 0.28, 0.29, null]}, "highest_power_factor_over_relaxation_time_1e10_W_per_m_K2_s": {"300 K": 2.1, "600 K": 5.9, "900 K": 11}, "doping_at_that_power_factor_per_cm3": {"300 K": 1e+19, "600 K": 3e+19, "900 K": 6e+19}, "seebeck_coefficient_at_that_power_factor_microvolt_per_K": {"300 K": -131, "600 K": -136, "900 K": -137}, "gap_of_these_bands_eV": 3.7}, "ground_state": {"method": "r²SCAN", "program": "dft", "energy_above_hull_meV_per_atom": 0, "magnetic_order": "none"}, "notes_on_the_results": {"notes": ["The bands are r²SCAN's, corrected by a fit to HSE06's own levels at 38 k-points. Near the edges the fit misses a point that is left out of it by about 1 meV, on average.", "The bands have a gap of 3.70 eV, against a gap of 2.67 eV in r²SCAN with spin–orbit coupling.", "Within 0.3 eV of their bottom, the conduction bands have minima at Γ (one valley).", "A null Seebeck coefficient at one doping is where the Fermi level would lie over 0.5 eV beyond the gap, which wasn't calculated."]}, "run_times": {"this_property": ["r²SCAN+SOC single point with band energies, 4 runs (14 atoms, 72 k-points): from 22 s (bands at 8 k-points) to 77 s (bands at 61 k-points) on 16 vCPUs, summing to 3.4 min.", "Gaussian-process model of a hybrid's correction to the bands, 3 runs: 1 s each on 4 vCPUs (AMD EPYC), summing to 3 s.", "HSE06+SOC single point with band energies, 2 runs (14 atoms, 24 k-points, light settings): 5.9 min (bands at 18 k-points) and 6.1 min (bands at 12 k-points) on 16 vCPUs (AMD EPYC).", "BoltzTraP2, band interpolation and Boltzmann transport (14 atoms, 8 bands, 87 irreducible k-points): 6 s on 4 vCPUs (AMD EPYC).", "BoltzTraP2, band interpolation and search for valleys (14 atoms, 8 bands, 87 irreducible k-points): 3 s on 4 vCPUs (AMD EPYC).", "Together these used 4.1 vCPU-hours."]}}